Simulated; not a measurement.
{"fragment": "BH2OH", "formula": "BH3O", "face": "Mo(321)", "about": "Part of a network of reactions for the thermal atomic layer deposition of Mo on itself. The slab was cut from the crystal at rev-vdW-DF2's lattice (a = 3.149 Å), and is 8.2 Å thick, with its lowest 45% of atoms held. It has narrow (110) terraces, between close-packed steps. In rev-vdW-DF2's tests of this slab with Cl, CO and an adatom, a finer k-mesh than the energies' moved an energy of adsorption by up to 0.02 eV (0.9%), a wider cell (where the site was the same) by 0.010 eV (0.5%), and more held layers by 0.007 eV (0.4%), where the percentages are of those energies' mean size.", "method": "Plane-wave PAW DFT. rev-vdW-DF2 made the structures and vibrations, from starts that learned potentials proposed, and r²SCAN+rVV10, optB88-vdW and RPBE are single points on those structures. optB88-vdW is close kin to rev-vdW-DF2, so their agreement shows little, and RPBE has no dispersion, so it binds large fragments too weakly. A star marks what is adsorbed. Each fragment is alone in its cell on a clean face, where a film that grows is crowded and rough. Energies are electronic, with no zero-point energy unless they say so. The slab is Mo66, with its lowest 30 atoms held, in a cell of 1.11 nm² by 25 Å, with a dipole correction. Its k-mesh is 2×2 shifted for structures and 3×3 for energies, which are extrapolated from a Gaussian smearing of 0.2 eV. Each energy had a search for lower electronic states. rev-vdW-DF2's also tested for a magnet, and the other methods have spin only where it found one. Free molecules and solids were relaxed in rev-vdW-DF2 too, in cells and meshes of their own, and each method has one cutoff for them and the slab. Atoms count as bonded within 1.22 times the sum of their covalent radii plus 0.1 Å, and hollows of different stacking aren't told apart. Wavenumbers are with the slab held still, so by the reduced mass the stretch of a bond to one of its atoms is too low, by up to about half where that atom is much the lighter.", "search": "The learned potential PET-MAD relaxed 40 starts, which were made by docking it at random sites. It then tried 16 changes to the lowest. Another learned potential relaxed 96 more starts. DFT relaxed 5 of the proposed structures.", "known_errors": ["Against 9 binding energies of H, O and small molecules on Ru, Rh and Ir, derived from measurements, the mean absolute error was 0.33 eV (29% of the mean size) in rev-vdW-DF2, 0.49 (43%) in r²SCAN+rVV10, 0.33 (29%) in optB88-vdW and 0.29 (25%) in RPBE. In rev-vdW-DF2, all of them were too strong. RPBE's error is mostly that of NH₃ and two alkanes, which it binds too weakly or not at all. In rev-vdW-DF2, 7 differences between them of over 0.2 eV (0.61 on average) were 25% off, and 100% had the right sign. So rev-vdW-DF2 missed our pass mark (0.2 eV and 25%, with differences under 50% off and 85% right in sign). Trends between faces are barely tested. No measured case had a halogen, a precursor or a large ligand, or was on Mo or a compound.", "A random 75 early fragments were searched again, about three times as hard and from another seed. In rev-vdW-DF2 that found a state over 0.1 eV lower (3% of a mean formation energy) in 6 of them, by at most 0.8 eV. The larger ones among them had had about 50 to 65 starts on PET-MAD, where later ones have 112."], "first_starts_that_became_something_else_on_PET-MAD": {"BHOH* + H*": 5}, "adsorption_energy_eV": {"reaction": "BH2OH(g) → BH2OH*", "rev-vdW-DF2": -2.1, "r²SCAN+rVV10": -2.35, "optB88-vdW": -1.96, "RPBE": -1.27, "range": "1.08 eV, 56% of their mean size (0.39 eV without RPBE)", "signs": "agree"}, "formation_energy_eV": {"reaction": "BH3(g) + H2O(g) → BH2OH* + H2(g)", "rev-vdW-DF2": -3.53, "r²SCAN+rVV10": -3.76, "optB88-vdW": -3.41, "RPBE": -2.58, "range": "1.18 eV, 36% of their mean size (0.35 eV without RPBE)", "signs": "agree"}, "desorption": {"about": "Whole, by detailed balance with an ideal gas, assuming that every collision sticks with no barrier, on 15 sites a nm². It may react sooner. The adsorbate's atoms vibrate harmonically on a rigid slab, with imaginary modes and those under 50 cm⁻¹ raised to that, which understates the entropy of what is loosely bound.", "°C": [200, 300, 400], "rev-vdW-DF2_zero_point_change_on_adsorbing_eV": -0.02, "free_energy_of_adsorption_at_10_Pa_eV": {"rev-vdW-DF2": [-0.85, -0.58, -0.32], "r²SCAN+rVV10": [-1.1, -0.83, -0.57], "optB88-vdW": [-0.71, -0.45, -0.18], "RPBE": [-0.02, 0.25, 0.51]}, "log10_rate_constant_per_s": {"rev-vdW-DF2": [-4.9, -1.0, 1.7], "r²SCAN+rVV10": [-7.6, -3.2, -0.2], "optB88-vdW": [-3.4, 0.2, 2.7], "RPBE": [3.9, 6.3, 7.9], "range": [11.5, 9.5, 8.1], "range_without_RPBE": [4.2, 3.4, 2.9]}}, "in_rev-vdW-DF2": {"bonded": "B to 3 Mo; H to 1 Mo (×2); O to 2 Mo", "bonds_to_the_slab_Å": {"B1–Mo(s)": [2.4, 2.4, 2.41], "H2–Mo(s)": [1.95], "H3–Mo(s)": [1.92], "O4–Mo(s)": [2.39, 2.41]}, "own_bonds_Å": {"B1–H2": 1.31, "B1–H3": 1.31, "B1–O4": 1.54, "O4–H5": 0.98}, "bader_charge_e": -0.84, "bader_charges_e": {"B1": 1.02, "H2": -0.54, "H3": -0.55, "O4": -1.33, "H5": 0.56}, "work_function_eV": {"clean": 4.45, "with_it": 4.01}, "d_band_centre_of_the_bonded_atoms_when_clean_eV": -0.19, "largest_move_of_a_slab_atom_Å": 0.12, "wavenumbers_cm-1": "165 220 274 365 381 486 563 748 870 1001 1251 1391 1767 1786 3526", "poses_and_their_eV_above_it_on_the_structures_mesh": [["B to 3 Mo; H to 1 Mo (×2); O to 2 Mo", 0.0], ["B to 4 Mo; H to 1 Mo (×2); O to 1 Mo", 0.06], ["B to 3 Mo; H to 1 Mo (×2); O to 1 Mo", 0.12], ["B to 3 Mo; H to 1 Mo (×2); O to 1 Mo", 0.19], ["B to 3 Mo; H to 1 Mo (×2); O to 2 Mo", 0.21]], "structure_Å": "B1 0.00 0.00 0.62; H2 -0.31 1.18 1.08; H3 1.22 -0.24 1.03; O4 -0.89 -1.02 1.35; H5 -0.85 -1.00 2.33; Mo(s) -0.90 -0.37 -1.57; Mo(s) 2.01 0.13 -0.68; Mo(s) 0.02 2.05 -0.64; Mo(s) -2.91 -1.14 0.04; Mo(s) -0.85 -2.99 0.01"}, "run_times": ["a search for a fragment's poses with the learned potential PET-MAD (71 atoms): 147 s on 16 vCPUs (AMD EPYC).", "relaxations with a learned potential, and not DFT (71 atoms): 17 s on one shared H100.", "rev-vdW-DF2 relaxation of a slab, 6 runs (66 to 71 atoms): 29 to 271 s each on 16 vCPUs (AMD EPYC, Intel Xeon).", "rev-vdW-DF2 single point on a slab, with a search for lower electronic states, 4 runs (66 to 71 atoms): 16 to 332 s each on 16 vCPUs (AMD EPYC).", "r²SCAN+rVV10 single point on a slab, with a search for lower electronic states, 2 runs (66 to 71 atoms): 117 to 449 s each on 16 vCPUs (AMD EPYC, Intel Xeon).", "optB88-vdW single point on a slab, with a search for lower electronic states, 2 runs (66 to 71 atoms): 36 to 75 s each on 16 vCPUs (AMD EPYC, Intel Xeon).", "RPBE single point on a slab, with a search for lower electronic states, 2 runs (66 to 71 atoms): 34 to 40 s each on 16 vCPUs (AMD EPYC).", "rev-vdW-DF2 force constants of an adsorbate by finite differences in the DFT code (71 atoms): 1,236 s on 16 vCPUs (Intel Xeon)."]}